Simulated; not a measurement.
{"formula": "KBiBeF6", "space_group": "P2_1/m", "property": "refractive index and optical absorption", "method": {"name": "r²SCAN by independent particles, moved to HSE06's gap, without excitons, local fields, phonons or spin–orbit coupling", "program": "dft", "known_error": "In our tests on 54 crystals with direct gaps over 1.2 eV, it missed the refractive index measured below the gap by 3% on average, while Abbe numbers were about a quarter too high, and absorption near the edge was often only half the measured."}, "notes": ["If p, d or f levels of Bi form a band edge, spin–orbit coupling mixes them, which can shrink the spread between polarisations.", "The onsets share the error of HSE06's gap. In our tests on 56 compounds of Tl, Pb or Bi, HSE06 without spin–orbit coupling missed the measured gap by 0.5 eV on average, and was usually too wide.", "Coordinates of k are in the reciprocal axes of the conventional cell.", "The remaining notes are on the crystal's structure and ground state.", "Without spin–orbit coupling, the gap in r²SCAN of a compound of Pb, Bi or Po can be far wider than the real one, as it is in PbTe and Bi₂Te₃.", "With spin–orbit coupling a gap in r²SCAN is usually too narrow, so it needn't be nearer the real one than the gap without."], "caution": "Some of these results are doubtful; see the notes after them.", "structure": {"cell": {"a": 6.366, "b": 6.04, "c": 7.019, "beta": 112.47}, "sites": [["K", "2e", 0.0643, 0.25, 0.2053], ["Bi", "2e", 0.3871, 0.25, 0.8162], ["Be", "2e", 0.7623, 0.25, 0.5331], ["F", "2e", 0.5327, 0.25, 0.5598], ["F", "2e", 0.9665, 0.25, 0.7429], ["F", "4f", 0.2224, 0.5446, 0.5942], ["F", "4f", 0.3147, 0.5057, 0.045]], "relaxed_in": "r²SCAN", "starting_structure": "a guess, made by putting other elements into another crystal's structure, and relaxing or resizing it with learned potentials"}, "values": {"refractive_index_at_long_wavelengths": 1.58, "electronic_permittivity": 2.48, "refractive_index_at_589_nm": 1.59, "refractive_index_at_589_nm_by_polarisation": {"perpendicular to the ab plane": 1.58, "along a": 1.59, "along b": 1.6}, "birefringence_at_long_wavelengths": 0.016, "birefringence_at_589_nm": 0.016, "abbe_number": 53, "onset_of_direct_absorption_at_1_per_μm_eV": 7.04, "onset_above_band_gap_eV": 0.11, "onset_of_direct_absorption_at_10_per_μm_eV": 7.05, "direct_absorption_at_589_nm_per_μm": 0, "efficiency_of_an_ideal_solar_cell_0.5_μm_thick_by_direct_absorption_percent": 0.0}, "ground_state": {"method": "r²SCAN", "program": "dft", "energy_above_hull_meV_per_atom": 0, "magnetic_order": "none"}, "notes_on_the_results": {"notes": ["Every transition is moved up by 0.89 eV, which makes the least direct gap 7.04 eV, as in HSE06. The band gap in HSE06 is 6.93 eV, and without phonons nothing is absorbed between the two.", "The transition across r²SCAN's least direct gap, at a point near k = (0.16, 0, −0.51), is allowed: its Kane energy 2|p|²/m is 1.43 eV, as a mean over polarisations.", "Some polarisation reaches 1 per μm at 7.04 eV, and at 7.15 eV all of them do, a spread of 0.10 eV. The first polarisation lies at 39° from c and the last at 18° from a, 89° apart.", "Up to 14 eV, the mean ε₂, smoothed by 0.1 eV, has peaks of 2.2 at 7.6 eV, 2.9 at 8.2 eV and 3.8 at 8.9 eV.", "Spin–orbit coupling, which is left out, narrows the least direct gap by 1.10 eV, and may move the onsets by as much."]}, "run_times": {"this_property": ["HSE06 single point with band energies (18 atoms, 3×3×3 k-mesh, bands at 11 k-points): 13 s on 16 vCPUs (AMD EPYC).", "r²SCAN single point with independent-particle optics (18 atoms, 72 k-points, 36-point k-mesh for the optics, 126 bands, k·p interpolation between the k-points): 55 s on 4 vCPUs (Intel Xeon).", "r²SCAN single point with independent-particle optics (18 atoms, 72 k-points, 1 k-point for the optics, 38 empty bands): 27 s on 4 vCPUs (Intel Xeon).", "Together these used 8.9 vCPU-minutes."]}}